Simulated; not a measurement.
{"series": "W in place of Al at the interfaces of Al3Sc (L12)", "what_changes": "the other material or the faces that meet", "about": "These values are gathered from the members' own records, and the series may have further members that aren't given here. A pair of members is compared in the methods that have both. The methods disagree on it if two put it in opposite orders, each by more than any stated margin, and it's otherwise too close to tell if one is within that margin. Signs are counted likewise. A percentage is null where the mean size is within the margin. Agreement between methods doesn't show that they're right.", "quantities": [{"quantity": "segregation energy, in eV: the guest's lowest form at the interface less its lowest in the bulk, so negative where it's bound", "methods_and_checks": [{"for": ["coincidence interface of Al3Sc(111) with two sheets of graphene"], "about": "r²SCAN+rVV10 relaxations, from a learned potential's search, with the other methods as single points on those structures, scaled to their own lattices. They're at 0 K, with one guest in a small periodic cell. A guest is kept to its named sort of site, in the bulk too, though it may prefer another. In our tests on 6 cases at interfaces, twice the area moved the lowest segregation energy by 0.04 eV on average (8% of the mean size, and at most 0.11 eV), and the change in the work of separation by 0.07 eV on average (8% of the mean size, and at most 0.18 eV). Harder searches on other potentials found a form over 0.05 eV lower, in the bulk or at the interface, in none of 20 random cases, and on the faces in 4 of 20. None of those tests had a compound wire or SiO2. Too few measurements could be compared to pass or fail our segregation energies at interfaces. Against the only one, a loosely measured enthalpy at Al's interface with Al₂O₃, r²SCAN bound the guest too weakly, by 57% of the measured size."}, {"for": ["coincidence interface of Al3Sc(111) with Ti(0001)", "coincidence interface of Al3Sc(111) with N-terminated wurtzite AlN(000-1)", "coincidence interface of Al3Sc(111) with Ru(0001)", "coincidence interface of Al3Sc(111) with Ta-terminated WC-type TaN(0001)", "coincidence interface of Al3Sc(111) with N-terminated TiN(111)", "coincidence interface of Al3Sc(111) with N-terminated WC-type TaN(0001)", "coincidence interface of Al3Sc(111) with O-terminated α-quartz SiO2(0001)"], "about": "r²SCAN relaxations, from a learned potential's search, with the other methods as single points on those structures, scaled to their own lattices. They're at 0 K, with one guest in a small periodic cell. A guest is kept to its named sort of site, in the bulk too, though it may prefer another. In our tests on 6 cases at interfaces, twice the area moved the lowest segregation energy by 0.04 eV on average (8% of the mean size, and at most 0.11 eV), and the change in the work of separation by 0.07 eV on average (8% of the mean size, and at most 0.18 eV). Harder searches on other potentials found a form over 0.05 eV lower, in the bulk or at the interface, in none of 20 random cases, and on the faces in 4 of 20. None of those tests had a compound wire or SiO2. Too few measurements could be compared to pass or fail our segregation energies at interfaces. Against the only one, a loosely measured enthalpy at Al's interface with Al₂O₃, r²SCAN bound the guest too weakly, by 57% of the measured size."}], "members": [{"member": "coincidence interface of Al3Sc(111) with two sheets of graphene", "r²SCAN+rVV10": 0.11, "rev-vdW-DF2": 0.14, "RPBE+D4": 0.14}, {"member": "coincidence interface of Al3Sc(111) with Ti(0001)", "r²SCAN": -0.09, "PBEsol": -0.08, "RPBE": -0.02}, {"member": "coincidence interface of Al3Sc(111) with N-terminated wurtzite AlN(000-1)", "note": "Unlike atoms of the wire have changed places beside the clean interface, so some may lie on the other element's sites. Sites here are named by their atoms in the clean cell. So a guest or vacancy in such an atom's place is really on the other sublattice, and its binding includes that antisite's removal, while the other element in its place restores the crystal's order.", "r²SCAN": -1.13, "PBEsol": -1.04, "RPBE": -0.94}, {"member": "coincidence interface of Al3Sc(111) with Ru(0001)", "r²SCAN": -0.18, "PBEsol": -0.16, "RPBE": -0.12}, {"member": "coincidence interface of Al3Sc(111) with Ta-terminated WC-type TaN(0001)", "r²SCAN": 0.03, "PBEsol": -0.03, "RPBE": 0.07}, {"member": "coincidence interface of Al3Sc(111) with N-terminated TiN(111)", "note": "A form at the interface that relaxed about 0.4 eV lower isn't counted, since in it the guest or a host's atom moved to the other element's site.", "r²SCAN": -0.12, "PBEsol": -0.13, "RPBE": -0.09}, {"member": "coincidence interface of Al3Sc(111) with N-terminated WC-type TaN(0001)", "note": "A form at the interface that relaxed about 0.4 eV lower isn't counted, since in it the guest or a host's atom moved to the other element's site.", "r²SCAN": -0.22, "PBEsol": -0.25, "RPBE": -0.21}, {"member": "coincidence interface of Al3Sc(111) with O-terminated α-quartz SiO2(0001)", "r²SCAN": -0.44, "PBEsol": -0.41, "RPBE": -0.35}], "agreement": {"margin": 0.05, "all methods": {"on_each_member's_sign": {"agree": 6, "disagree": 0, "too_close_to_tell": 2}, "on_each_pair's_order": {"agree": 17, "disagree": 0, "too_close_to_tell": 4}}, "PBEsol against r²SCAN": {"on_each_member's_sign": {"agree": 6, "disagree": 0, "too_close_to_tell": 1}, "on_each_pair's_order": {"agree": 17, "disagree": 0, "too_close_to_tell": 4}, "mean_difference": 0.00714, "mean_absolute_difference_as_percent_of_the_mean_size": 11.3, "mean_absolute_difference_in_changes_between_members_as_percent_of_their_mean_size": 14.0}, "RPBE against r²SCAN": {"on_each_member's_sign": {"agree": 5, "disagree": 0, "too_close_to_tell": 2}, "on_each_pair's_order": {"agree": 18, "disagree": 0, "too_close_to_tell": 3}, "mean_difference": 0.07, "mean_absolute_difference_as_percent_of_the_mean_size": 22.2, "mean_absolute_difference_in_changes_between_members_as_percent_of_their_mean_size": 16.1}}}, {"quantity": "change in the ideal work of separation, in eV for each guest, when the interface is parted into two free faces, with the guest on the face of the wire", "methods_and_checks": [{"for": ["coincidence interface of Al3Sc(111) with two sheets of graphene"], "about": "r²SCAN+rVV10 relaxations, from a learned potential's search, with the other methods as single points on those structures, scaled to their own lattices. They're at 0 K, with one guest in a small periodic cell. A guest is kept to its named sort of site, in the bulk too, though it may prefer another. In our tests on 6 cases at interfaces, twice the area moved the lowest segregation energy by 0.04 eV on average (8% of the mean size, and at most 0.11 eV), and the change in the work of separation by 0.07 eV on average (8% of the mean size, and at most 0.18 eV). Harder searches on other potentials found a form over 0.05 eV lower, in the bulk or at the interface, in none of 20 random cases, and on the faces in 4 of 20. None of those tests had a compound wire or SiO2. This sort missed its lab check, of the sign of a guest's effect on adhesion. With the guest in the lowest form that counted on either face, r²SCAN (in some cases r²SCAN+rVV10) had the right sign in 12 of 13 cases where it lowers a measured adhesion, and in 6 of 11 where it raises one (3 of 11 before we found values on oxides' faces unsound, and stopped counting them). With the guest kept on the wire's face those were 9 of 13 and 9 of 11. Most of the measurements are loose, and a bare face can be far more reactive than a real one."}, {"for": ["coincidence interface of Al3Sc(111) with Ti(0001)", "coincidence interface of Al3Sc(111) with N-terminated wurtzite AlN(000-1)", "coincidence interface of Al3Sc(111) with Ru(0001)", "coincidence interface of Al3Sc(111) with Ta-terminated WC-type TaN(0001)", "coincidence interface of Al3Sc(111) with N-terminated TiN(111)", "coincidence interface of Al3Sc(111) with N-terminated WC-type TaN(0001)", "coincidence interface of Al3Sc(111) with O-terminated α-quartz SiO2(0001)"], "about": "r²SCAN relaxations, from a learned potential's search, with the other methods as single points on those structures, scaled to their own lattices. They're at 0 K, with one guest in a small periodic cell. A guest is kept to its named sort of site, in the bulk too, though it may prefer another. In our tests on 6 cases at interfaces, twice the area moved the lowest segregation energy by 0.04 eV on average (8% of the mean size, and at most 0.11 eV), and the change in the work of separation by 0.07 eV on average (8% of the mean size, and at most 0.18 eV). Harder searches on other potentials found a form over 0.05 eV lower, in the bulk or at the interface, in none of 20 random cases, and on the faces in 4 of 20. None of those tests had a compound wire or SiO2. This sort missed its lab check, of the sign of a guest's effect on adhesion. With the guest in the lowest form that counted on either face, r²SCAN (in some cases r²SCAN+rVV10) had the right sign in 12 of 13 cases where it lowers a measured adhesion, and in 6 of 11 where it raises one (3 of 11 before we found values on oxides' faces unsound, and stopped counting them). With the guest kept on the wire's face those were 9 of 13 and 9 of 11. Most of the measurements are loose, and a bare face can be far more reactive than a real one."}], "members": [{"member": "coincidence interface of Al3Sc(111) with two sheets of graphene", "r²SCAN+rVV10": 0.04, "rev-vdW-DF2": 0.02, "RPBE+D4": 0.01}, {"member": "coincidence interface of Al3Sc(111) with Ti(0001)", "note": "In r²SCAN, PBEsol and RPBE, on the faces, the cell without the guest is magnetic, and the guest can change its moments. The clean Al3Sc parts more easily within itself, so this isn't where the joint would break, and its own atoms may also gain by staying on the other face.", "r²SCAN": 0.15, "PBEsol": 0.15, "RPBE": 0.16}, {"member": "coincidence interface of Al3Sc(111) with N-terminated wurtzite AlN(000-1)", "note": "In r²SCAN, PBEsol and RPBE, on the faces, the cell without the guest is magnetic, and the guest can change its moments. The clean Al3Sc parts more easily within itself, so this isn't where the joint would break, and its own atoms may also gain by staying on the other face. So its faces are metastable, and the value of a guest that disturbs them is unsure by up to about 0.4 eV. Unlike atoms of the wire have changed places beside the clean interface, so some may lie on the other element's sites. Sites here are named by their atoms in the clean cell. So a guest or vacancy in such an atom's place is really on the other sublattice, and its binding includes that antisite's removal, while the other element in its place restores the crystal's order.", "r²SCAN": 0.81, "PBEsol": 0.78, "RPBE": 0.73}, {"member": "coincidence interface of Al3Sc(111) with Ru(0001)", "note": "The clean Al3Sc parts more easily within itself, so this isn't where the joint would break, and its own atoms may also gain by staying on the other face.", "r²SCAN": 0.3, "PBEsol": 0.28, "RPBE": 0.31}, {"member": "coincidence interface of Al3Sc(111) with Ta-terminated WC-type TaN(0001)", "note": "In r²SCAN, on the faces, the cell without the guest is magnetic, which may be an artefact. The clean Al3Sc parts more easily within itself, so this isn't where the joint would break, and its own atoms may also gain by staying on the other face.", "r²SCAN": 0.04, "PBEsol": 0.1, "RPBE": 0.08}, {"member": "coincidence interface of Al3Sc(111) with N-terminated TiN(111)", "note": "A form at the interface that relaxed about 0.4 eV lower isn't counted, since in it the guest or a host's atom moved to the other element's site. The clean Al3Sc parts more easily within itself, so this isn't where the joint would break, and its own atoms may also gain by staying on the other face.", "r²SCAN": 0.24, "PBEsol": 0.24, "RPBE": 0.28}, {"member": "coincidence interface of Al3Sc(111) with N-terminated WC-type TaN(0001)", "note": "A form at the interface that relaxed about 0.4 eV lower isn't counted, since in it the guest or a host's atom moved to the other element's site. The clean Al3Sc parts more easily within itself, so this isn't where the joint would break, and its own atoms may also gain by staying on the other face. So its faces are metastable, and the value of a guest that disturbs them is unsure by up to about 1.4 eV.", "r²SCAN": 0.33, "PBEsol": 0.35, "RPBE": 0.39}, {"member": "coincidence interface of Al3Sc(111) with O-terminated α-quartz SiO2(0001)", "note": "In r²SCAN, PBEsol and RPBE, on the faces, the cell without the guest is magnetic, and the guest can change its moments. The clean Al3Sc parts more easily within itself, so this isn't where the joint would break, and its own atoms may also gain by staying on the other face. So its faces are metastable, and the value of a guest that disturbs them is unsure by up to about 3.8 eV. The bare oxygen-rich face is far more reactive than a real one, and the lowest way of pairing its oxygens wasn't searched for.", "r²SCAN": 0.24, "PBEsol": 0.23, "RPBE": 0.25}], "agreement": {"margin": 0.05, "all methods": {"on_each_member's_sign": {"agree": 6, "disagree": 0, "too_close_to_tell": 2}, "on_each_pair's_order": {"agree": 16, "disagree": 0, "too_close_to_tell": 5}}, "PBEsol against r²SCAN": {"on_each_member's_sign": {"agree": 6, "disagree": 0, "too_close_to_tell": 1}, "on_each_pair's_order": {"agree": 16, "disagree": 0, "too_close_to_tell": 5}, "mean_difference": 0.00286, "mean_absolute_difference_as_percent_of_the_mean_size": 6.6, "mean_absolute_difference_in_changes_between_members_as_percent_of_their_mean_size": 13.2}, "RPBE against r²SCAN": {"on_each_member's_sign": {"agree": 6, "disagree": 0, "too_close_to_tell": 1}, "on_each_pair's_order": {"agree": 18, "disagree": 0, "too_close_to_tell": 3}, "mean_difference": 0.0129, "mean_absolute_difference_as_percent_of_the_mean_size": 11.8, "mean_absolute_difference_in_changes_between_members_as_percent_of_their_mean_size": 18.7}}}, {"quantity": "change in the ideal work of separation, in eV for each guest, when the interface is parted into two free faces, with the guest on the face of the other material", "methods_and_checks": ["r²SCAN relaxations, from a learned potential's search, with the other methods as single points on those structures, scaled to their own lattices. They're at 0 K, with one guest in a small periodic cell. A guest is kept to its named sort of site, in the bulk too, though it may prefer another. In our tests on 6 cases at interfaces, twice the area moved the lowest segregation energy by 0.04 eV on average (8% of the mean size, and at most 0.11 eV), and the change in the work of separation by 0.07 eV on average (8% of the mean size, and at most 0.18 eV). Harder searches on other potentials found a form over 0.05 eV lower, in the bulk or at the interface, in none of 20 random cases, and on the faces in 4 of 20. None of those tests had a compound wire or SiO2. This sort missed its lab check, of the sign of a guest's effect on adhesion. With the guest in the lowest form that counted on either face, r²SCAN (in some cases r²SCAN+rVV10) had the right sign in 12 of 13 cases where it lowers a measured adhesion, and in 6 of 11 where it raises one (3 of 11 before we found values on oxides' faces unsound, and stopped counting them). With the guest kept on the wire's face those were 9 of 13 and 9 of 11. Most of the measurements are loose, and a bare face can be far more reactive than a real one."], "members": [{"member": "coincidence interface of Al3Sc(111) with Ti(0001)", "note": "In r²SCAN, PBEsol and RPBE, on the faces, the cell without the guest is magnetic, and the guest can change its moments. The clean Al3Sc parts more easily within itself, so this isn't where the joint would break, and its own atoms may also gain by staying on the other face.", "r²SCAN": 2.63, "PBEsol": 2.46, "RPBE": 2.25}, {"member": "coincidence interface of Al3Sc(111) with Ta-terminated WC-type TaN(0001)", "note": "In r²SCAN, on the faces, the cell without the guest is magnetic, which may be an artefact. The clean Al3Sc parts more easily within itself, so this isn't where the joint would break, and its own atoms may also gain by staying on the other face.", "r²SCAN": 1.71, "PBEsol": 2.19, "RPBE": 1.59}], "agreement": {"margin": 0.05, "all methods": {"on_each_member's_sign": {"agree": 2, "disagree": 0}, "on_each_pair's_order": {"agree": 1, "disagree": 0}}, "PBEsol against r²SCAN": {"on_each_member's_sign": {"agree": 2, "disagree": 0}, "on_each_pair's_order": {"agree": 1, "disagree": 0}, "mean_difference": 0.155, "mean_absolute_difference_as_percent_of_the_mean_size": 15.0, "mean_absolute_difference_in_changes_between_members_as_percent_of_their_mean_size": 70.7}, "RPBE against r²SCAN": {"on_each_member's_sign": {"agree": 2, "disagree": 0}, "on_each_pair's_order": {"agree": 1, "disagree": 0}, "mean_difference": -0.25, "mean_absolute_difference_as_percent_of_the_mean_size": 11.5, "mean_absolute_difference_in_changes_between_members_as_percent_of_their_mean_size": 28.3}}}]}